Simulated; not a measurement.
{"formula": "Li2CdSiS4", "space_group": "Pmn2_1", "property": "doping limits", "method": {"name": "r²SCAN supercells of the charged native defects, at one k-point, corrected for their size, and set against HSE06's band edges", "program": "VASP 6.6.1, with our DFT code for the band edges and the permittivity, and pydefect 0.10.1 for the correction", "known_error": "Where two crystals' limits differed by 0.75 eV or more, the one with the lower value had reached the higher measured carrier density in 26 of 26 p-type pairs, mostly against three oxides, and 36 of 47 n-type ones, and in wide gaps the limits can be too hopeful by 0.7 eV or more."}, "notes": ["The limits are from vacancies of Li, Cd, Si and S; the vacancy of a whole SiS₄ ion; interstitial Li, Cd, Si and S; the antisites S on Li, S on Cd, S on Si, Li on S, Cd on S, Cd on Li, Si on Li, Si on Cd, Li on Cd, Li on Si, Cd on Si and Si on S. Net charges are in brackets, with any spin. With its electrons paired, each is taken at its usual charges, or, if it has none, at growing charges of both signs, up to one that is too great for it, and beyond 4 only as far as its ions' full charges lead. Unpaired electrons are tried where one of those states has a level for them. A listed state needn't be the defect's stable one anywhere in the gap, and at a high charge may include carriers that the host traps beside it. No molecular ion was calculated as an interstitial. The supercell has 64 atoms, and its images lie 12.0 Å apart. There, at one mean-value k-point, away from Γ, VASP relaxed 114 defect structures with PBEsol, and then, with r²SCAN, each defect's best at each charge that it held. A relaxation stops, often at its first step in the second functional, once it is predicted to gain under 4 meV more in the first or 8 meV in the second, and that gain is counted. One that runs out of steps may have up to 50 meV left. The size correction (after Kumagai and Oba) uses a static permittivity of 6.3 to 8.1 by axis.", "A limit is the Fermi level at which the first of these native defects costs nothing, and says nothing of whether a dopant dissolves or is shallow.", "The remaining notes are on the crystal's structure and ground state.", "The gap in r²SCAN is typically 20 to 30% too narrow, by our tests."], "structure": {"cell": {"a": 7.662, "b": 6.801, "c": 6.342}, "sites": [["Li", "4b", 0.2457, 0.1702, 0], ["Cd", "2a", 0, 0.3554, 0.4998], ["Si", "2a", 0, 0.6756, 1.0006], ["S", "2a", 0, 0.3761, 0.903], ["S", "2a", 0, 0.6947, 0.3361], ["S", "4b", 0.223, 0.8282, 0.8825]], "relaxed_in": "r²SCAN", "starting_structure": "a calculated one from the Open Quantum Materials Database"}, "values": {"host_band_gap_eV": 3.87, "p_type_limit_above_valence_band_eV": 0.96, "n_type_limit_below_conduction_band_eV": 1.06, "growth_for_these_limits": "the best for each doping"}, "ground_state": {"method": "r²SCAN", "program": "our DFT code", "energy_above_hull_meV_per_atom": 0, "magnetic_order": "none"}, "notes_on_the_results": {"notes": ["Aligned by the mean electrostatic potential, HSE06's valence-band top lies 0.46 eV below r²SCAN's, and its conduction-band bottom 0.17 eV above r²SCAN's, whose gap is 3.23 eV with the supercell's settings. The chemical potentials are bounded by the crystal's competing phases, calculated in our DFT code with r²SCAN at 0 K. Any lower form of its own formula is ignored.", "p-type limit: 0.96 eV, counted from the valence-band top into the gap. With the Fermi level there, Cd on Li (+) costs nothing. This is in the growth that favours p-type doping most, with chemical potentials, counted from the elements at 0 K, of −2.43 eV for Li, −1.88 eV for Cd, −2.39 eV for Si and 0.00 eV for S, in equilibrium with elemental S, solid Li₄SiS₄ (structure by analogy) and solid Li₂SiS₃ from the Materials Project. The limit depends on how stable solid Li₄SiS₄ really is, for which only a predicted structure was used.", "In that growth, with the Fermi level at the valence-band top, the formation energies, in the order in which the donors would pin it, are −0.96 eV for Cd on Li (+), −1.24 eV for Si on Cd (2+), −0.56 eV for interstitial Li (+), −1.18 eV for Si on Li (3+), −0.14 eV for interstitial Cd (2+), −0.07 eV for the S vacancy (2+), 0.14 eV for Li on S (3+), 0.17 eV for S on Li (2+, spin 1/2), 0.78 eV for interstitial Si (4+), 0.59 eV for S on Li (3+), 0.42 eV for S on Cd (2+), 0.51 eV for S on Si (2+), 1.09 eV for the SiS₄ vacancy (4+), 0.64 eV for Si on Li (2+, spin 1/2), 1.29 eV for Cd on S (4+), 1.58 eV for interstitial Si (3+, spin 1/2), 1.72 eV for Cd on S (3+, spin 1/2), 1.25 eV for Li on S (2+, spin 1/2), 0.64 eV for S on Li (+), 1.54 eV for Cd on S (2+), 0.88 eV for Si on Cd (+, spin 1/2), 0.99 eV for S on Cd (+, spin 1/2), 3.05 eV for the SiS₄ vacancy (3+, spin 1/2), 1.51 eV for S on Si (+, spin 1/2), 1.56 eV for the S vacancy (+, spin 1/2), 2.02 eV for interstitial Cd (+, spin 1/2), 2.39 eV for Li on S (+) and 3.51 eV for Cd on S (+, spin 1/2). Where a defect costs more at a greater charge, by these energies it never takes that charge with the Fermi level in the gap. For a lower form of Cd on S (4+) there is only a rough estimate from PBEsol, by which it would pin the Fermi level later. Cd on Li (+) has 4 S at 2.53 Å, where Li had 4 S at 2.39 to 2.45 Å.", "n-type limit: 1.06 eV, counted from the conduction-band bottom into the gap. With the Fermi level there, Li on Cd (−) costs nothing. This is in the growth that favours n-type doping most, with chemical potentials, counted from the elements at 0 K, of −1.92 eV for Li, −0.40 eV for Cd, 0.00 eV for Si and −1.22 eV for S, in equilibrium with elemental Si, solid Cd₄SiS₆ from the Materials Project and solid CdS from the Materials Project.", "In that growth, with the Fermi level at the conduction-band bottom, the formation energies, in the order in which the acceptors would pin it, are −1.06 eV for Li on Cd (−), −0.91 eV for the Li vacancy (−), −1.09 eV for the Cd vacancy (2−), −0.22 eV for Cd on Si (2−), 0.68 eV for Li on Si (3−), 1.23 eV for interstitial S (2−), 2.86 eV for the Si vacancy (4−), 1.44 eV for the S vacancy (2−), 1.51 eV for Si on S (2−), 2.96 eV for the Si vacancy (3−, spin 1/2), 2.01 eV for Li on Si (2−, spin 1/2), 4.15 eV for Cd on S (4−), 3.27 eV for S on Li (3−), 3.76 eV for Cd on S (3−, spin 1/2), 2.59 eV for Cd on S (2−), 1.42 eV for the S vacancy (−, spin 1/2), 4.34 eV for Li on S (3−), 1.69 eV for S on Li (−), 1.71 eV for Si on S (−, spin 1/2), 1.76 eV for the Cd vacancy (−, spin 1/2), 1.92 eV for Cd on Si (−, spin 1/2), 4.30 eV for Li on S (2−, spin 1/2), 2.41 eV for interstitial S (−, spin 1/2), 2.81 eV for Cd on S (−, spin 1/2) and 2.93 eV for Li on S (−). Where a defect costs more at a greater charge, by these energies it never takes that charge with the Fermi level in the gap. Li on Cd (−) has 4 S at 2.45 to 2.54 Å, where Cd had 4 S at 2.53 to 2.57 Å.", "HSE06 often falls short in a gap this wide. DD-RSH-CAM, a hybrid whose exact exchange follows the crystal's screening in r²SCAN, puts the band edges 4.8 eV apart, by our DFT code and without spin–orbit coupling. With its edges in place of HSE06's, the same defects would give a p-type limit of 1.48 eV and an n-type limit of 1.45 eV. In our tests on four oxides and nitrides, published n-type limits lay within about 0.2 eV of DD-RSH-CAM's, and three p-type ones between the two hybrids'.", "S on Cd (4+) and S on Cd (3+) are left out, since each doesn't hold that charge here, and takes electrons from the valence band or from distant atoms. S on Li (2−) is left out, since it doesn't hold that charge here, and gives electrons to the conduction band or to distant atoms. Whether a defect holds a charge was tested only in PBEsol or r²SCAN, so a state that is left out might be held with the Fermi level between r²SCAN's band edge and HSE06's. A hole or an electron in a wide orbital that is made of a band's own states is taken to move with that band's edge from r²SCAN to HSE06. The formation energies above include that change, which is 0.46 eV for the Cd vacancy (−, spin 1/2) and 0.17 eV for Li on S (2−, spin 1/2)."]}, "run_times": {"this_property": ["Our DFT code, r²SCAN single point (16 atoms, 36 k-points): 9 s on 4 vCPUs (AMD EPYC 9R45).", "Our DFT code, HSE06 single point with band energies (16 atoms, 3×3×3 k-mesh, bands at 2 k-points): 56 s on 16 vCPUs (AMD EPYC).", "Our DFT code, r²SCAN single point with band energies (16 atoms, 64 k-points, bands at 4 k-points): 23 s on 4 vCPUs (AMD EPYC).", "Our DFT code, r²SCAN DFPT Γ-point phonons, permittivity and Born charges with their ground state (16 atoms, 36 k-points, further k-points of its own for the field's response): 6 s on one H100 GPU.", "pydefect, finite-size charge corrections, 167 runs: 1 to 4 s each on 4 vCPUs, summing to 5.7 min.", "Our DFT code, r²SCAN DFPT permittivity and Born charges with their ground state (16 atoms, 36 k-points, further k-points of its own for the field's response): 35 s on 16 vCPUs (AMD EPYC).", "Our DFT code, RPA@r²SCAN dielectric matrix at one q-point with its ground state (16 atoms, 2 k-points, 1,379 empty bands, 150 eV screening cutoff): 84 s on 16 vCPUs (Intel Xeon).", "Our DFT code, DD-RSH-CAM single point (16 atoms, 3×3×3 k-mesh): 30 s on 16 vCPUs (AMD EPYC).", "Our DFT code, DD-RSH-CAM's screened stand-in single point with band energies (16 atoms, 3×3×3 k-mesh, bands at 2 k-points): 76 s on 16 vCPUs (Intel Xeon).", "Its runs, timed or not, include those on the perfect crystal, and any on an element, but not those behind its hull of competing phases."]}}